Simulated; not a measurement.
{"formula": "YCo3O6", "space_group": "C2/m", "property": "band gap", "method": {"name": "HSE06, without phonons or spin–orbit coupling, but for the values that name the coupling", "program": "dft", "known_error": "In our tests on eight compounds of Cr, Fe, Co or Ni without moments, HSE06's gap was always wider than the measured one, by 0.5 to 2.3 eV, about as much as it lay above plain r²SCAN's."}, "notes": ["If this gap lies between the filled and the empty d levels of Co, HSE06 may overstate it, since in pyrite it sets such levels over 1 eV farther apart than GW does (Zhang and Jiang, 2021, Front. Chem. 9, 747972).", "HSE06's band edges were sought on its k-mesh, at points where the ground state's bands lie at or near their edges, and where its own levels pointed to a narrower gap. So a place that symmetry doesn't fix is usually taken from those bands, and is only rough.", "Coordinates of k are in the reciprocal axes of the conventional cell."], "values": {"band_gap_eV": 4.16, "gap_type": "indirect", "valence_top_at": "near k = (0.14, 0.51, 0.38)", "conduction_bottom_at": "near k = (0.5, 0, −0.44)", "least_direct_gap_eV": 4.24, "least_direct_gap_at": "near k = (0.44, 0, −0.49)", "band_gap_with_spin_orbit_eV": 4.15}, "structure": {"cell": {"a": 4.877, "b": 8.441, "c": 5.483, "beta": 107.16}, "sites": [["Y", "2a", 0, 0, 0], ["Co", "2d", 0, 0.5, 0.5], ["Co", "4h", 0, 0.1685, 0.5], ["O", "4i", 0.2269, 0, 0.6914], ["O", "8j", 0.2325, 0.335, 0.6935]], "relaxed_in": "r²SCAN+U (U = 2.3 eV on Co)", "starting_structure": "a guess, made by putting other elements into another crystal's structure, and relaxing or resizing it with learned potentials"}, "ground_state": {"method": "r²SCAN+U", "program": "dft", "energy_above_hull_meV_per_atom": 20, "band_gap_eV": 2.83, "magnetic_order": "none"}, "notes_on_the_results": {"notes": ["The gap with spin–orbit coupling is HSE06's, less the 0.01 eV that the coupling takes from the gap in r²SCAN on this structure."]}, "run_times": {"this_property": ["HSE06 single point with band energies (10 atoms, 100 k-points, bands at 13 k-points): 22 s on 16 vCPUs (AMD EPYC).", "r²SCAN single point, 2 runs (10 atoms): 8 s (100 k-points) and 13 s (360 k-points) on 4 vCPUs (AMD EPYC).", "r²SCAN single point with band energies, 3 runs (10 atoms, 100 k-points): from 14 s (bands at 65 k-points) to 20 s (bands at 154 k-points) on 4 vCPUs (AMD EPYC), summing to 50 s.", "r²SCAN+SOC single point with band energies (10 atoms, 100 k-points, with a search for the band edges over many further k-points): 12 s on 16 vCPUs (AMD EPYC).", "Together these used 14 vCPU-minutes.", "Of these, the runs added for a hybrid functional (methods run: HSE06) used 5.9 vCPU-minutes.", "Of these, the runs added for a study of the band edges with spin–orbit coupling (methods run: r²SCAN, r²SCAN+SOC) used 7.9 vCPU-minutes.", "A calculation may also rest on runs that weren't added for it."]}}